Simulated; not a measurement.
{"material": "amorphous HfO₂", "defect": "Cl in place of O", "method": "These results are calculated by density functional theory, in the hybrid HSE06 unless a key names another functional. The film is modelled by 6 periodic cells, with no surface, which were chosen from 12 for a low energy and a wide gap. First the learned potential PET-MAD-S 1.6 quenched them from the melt at about 70 K/ps, with springs to keep hot anions from pairing. r²SCAN then aged each by keeping whichever of over 100 local disturbances lowered it, and r²SCAN+rVV10 relaxed it to zero stress. Plain r²SCAN then relaxed its atoms once more. Each site is a random O atom of a cell. The film only relaxes about the defect, and isn't melted or annealed with it, so an impurity that was there during growth may be bonded otherwise. Our plane-wave PAW DFT code relaxed each charge at fixed volume and spin, first in r²SCAN (500 eV) from distorted starts and from the neighbouring charges' structures, and then in HSE06 (450 eV) from the best of those, at Γ. Spin–orbit coupling and zero-point motion are left out. Charged cells have Kumagai and Oba's correction, and vertical levels that of Gake et al., both in our own code, with the film's dielectric constants from perturbation theory in r²SCAN, at Γ in one to three of its cells.", "known_error": "In our tests, mostly on vacancies, H and main-group guests in oxides and nitrides, a site's thermodynamic level in HSE06 moved by 0.05 eV in VASP at the same structures (root mean square), by 0.2 in a cell four times as large, and by 0.2 with 60% more starts, which moved a mean of six sites by 0.1. Most hardly moved, and a few by 1 eV or more. Those starts moved HSE06's vertical levels by 0.4 eV, and formation energies in both HSE06 and r²SCAN by 0.2, apart from two sites in Si₃N₄. Where we compared them, HSE06's gaps of such cells lay from about 1.5 eV under measured ones (SiO₂ and AlN) to about 1 over (Nb₂O₅), so whether a level near an edge is in a real film's gap isn't settled.", "check_against_measurements": "In HSE06, eleven vertical levels in amorphous oxides were 0.9 eV from measured absorption, photoemission and detrapping energies (root mean square), which misses our bar of 0.6, though an absorption also has the attraction that these leave out. The error in a change was 1.2 eV, against 2.1 for predicting none. HSE06's thermodynamic levels in two silicate glasses failed against redox potentials in melts: under 80% of pairs were in order, and changes were worse than predicting none. A melt compensates each charge and these cells don't, and the errors follow the defect's charge, by about 1 eV for each unit.", "definitions": "A level is the Fermi level at which two relaxed charges are equal in energy, whatever barrier lies between them. A vertical level keeps the atoms of its first charge, and has no attraction between electron and hole. Each method's edges are its own highest filled and lowest empty levels of the same cell with nothing added. They can be tail states, and they and the film's own traps can lie on the miscoordinated atoms that a fast quench leaves. U is the level at which a charge gains an electron less that at which it loses one. It is given only at sites where every carrier is on or beside the defect, so its mean needn't be the difference of the mean levels. A carrier counts as spread if under about half of it lies in a sphere of 15 atoms' volume. So small a cell can't hold a shallow, hydrogen-like state. A state with no unpaired electron is spin-restricted. Each method has its own state of each charge, which is the lowest that it found, except that one with a spread carrier has to be 0.7 eV lower to count, and one with a carrier trapped elsewhere 0.5 eV. Charges that weren't tried can be lower, as the film itself can trap further carriers. A bond is any contact within 0.45 Å of the covalent radii's sum that no third atom bridges at over 80°. Formation energies have the Fermi level at the method's own valence edge, and exchange atoms with Cl₂ molecules and O₂ molecules. They leave out what the glass itself gained, where undoing the defect shows a gain. An atom's spin or share is that in its Voronoi cell.", "charges_tried": ["+1", "0", "−1"], "site": "6 of 6", "place_angstrom": [1.46, 3.71, 9.03], "bonds_of_the_O_that_was_there_in_r2scan": "Hf at 1.95, Hf at 1.96 Å", "the_host_cells_atoms_by_number_of_bonds_in_r2scan": {"Hf": {"5": 1, "6": 12, "7": 19, "8": 4}, "O": {"2": 3, "3": 42, "4": 25, "5": 2}}, "structure_before_relaxing_made_from_the_r2scan_host": {"lattice_angstrom": [[11.318, 0.218, -0.187], [0.216, 10.967, -0.018], [-0.187, -0.018, 10.689]], "positions_angstrom": {"Hf1": [10.1, 7.27, 6.88], "Hf2": [10.08, 7.34, -0.16], "Hf3": [4.22, 4.71, 1.27], "Hf4": [3.18, 8.56, 7.41], "Hf5": [4.3, 5.72, 5.97], "Hf6": [0.74, 1.91, 9.26], "Hf7": [3.31, 7.65, 10.53], "Hf8": [9.92, 6.94, 3.65], "Hf9": [4.31, 1.42, 3.61], "Hf10": [8.03, 4.73, 6.18], "Hf11": [7.99, 10.23, 10.1], "Hf12": [1.18, 5.61, 9.34], "Hf13": [7.8, 1.91, 4.42], "Hf14": [5.63, 3.45, 8.88], "Hf15": [8.94, 9.8, 5.06], "Hf16": [10.22, 3.78, 3.94], "Hf17": [-0.33, 9.79, 8.67], "Hf18": [8.78, 4.35, 9.51], "Hf19": [6.71, 10.39, 2.45], "Hf20": [6.57, 7.14, 8.35], "Hf21": [2.04, 3.28, 3.38], "Hf22": [1.45, 6.5, 2.17], "Hf23": [1.15, 5.49, 5.66], "Hf24": [7.9, 4.55, 2.11], "Hf25": [3.75, 8.6, 3.21], "Hf26": [6.62, 7.55, 4.53], "Hf27": [10.22, 2.08, 1.03], "Hf28": [1.9, 0.21, 1.03], "Hf29": [3.78, 1.9, 6.77], "Hf30": [4.54, -0.04, 9.56], "Hf31": [0.54, 1.5, 5.99], "Hf32": [6.94, 7.34, 1.05], "Hf33": [6.18, 10.42, 6.59], "Hf34": [1.08, 9.06, 5.13], "Hf35": [10.05, 9.96, 1.89], "Hf36": [8.76, 1.84, 7.6], "O37": [9.69, 5.17, 2.56], "O38": [3.11, 9.21, 5.15], "O39": [9.78, 5.43, 5.28], "O40": [1.72, 8.12, 3.36], "O41": [7.88, 0.41, 6.14], "O42": [3.01, 9.28, 1.21], "O43": [3.91, 9.16, 9.28], "O44": [-0.02, 0.03, 1.91], "O45": [4.67, 6.93, 7.61], "O46": [5.22, 1.12, 5.49], "O47": [6.82, 5.11, 8.75], "O48": [8.09, 9.11, 1.48], "O49": [5.84, 8.35, 2.53], "O50": [0.67, 3.43, 5.29], "O51": [7.43, 2.56, 8.99], "O52": [6.85, 9.63, 4.55], "O53": [2.89, 4.73, 4.82], "O54": [10.83, 1.2, 7.48], "O55": [6.56, 8.44, 6.69], "O56": [8.64, 3.49, 0.59], "O57": [6.64, 10.46, 8.54], "O58": [4.18, 3.32, 2.84], "O59": [8.41, 6.46, 7.53], "O60": [6.31, 1.42, 3.07], "O61": [10.65, 7.96, 8.67], "O62": [4.65, 7.15, 4.48], "O63": [10.56, 7.67, 1.81], "O64": [8.84, 0.55, 0.82], "O65": [4.28, 10.51, 7.26], "O66": [7.81, 4.04, 4.18], "O67": [8.43, 6.07, 0.42], "O68": [6.09, 5.48, 1.71], "O69": [6.28, 10.68, 0.41], "O70": [13.85, 1.58, 2.38], "O71": [8.97, 2.56, 2.78], "O72": [8.68, 7.77, 5.19], "O73": [9.27, 3.87, 7.57], "O74": [4.69, 10.48, 3.01], "O75": [0.48, 5.53, 3.71], "O76": [0.31, 5.68, 7.47], "O77": [3.1, 5.57, 10.33], "O78": [8.67, 10.98, 3.39], "O79": [-0.68, 5.29, -0.74], "O80": [1.95, 1.55, 7.47], "O81": [4.43, 3.86, 7.11], "O82": [10.03, 2.55, 9.59], "O83": [2.17, 4.61, 1.87], "O84": [4.95, 3.51, 10.67], "O85": [4.87, 1.65, 8.45], "O86": [10.4, 9.15, 3.78], "O87": [9.76, 2.22, 5.3], "O88": [2.78, 1.97, 4.98], "O89": [3.51, 6.84, 1.9], "O90": [2.57, 6.8, 6.28], "O91": [0.65, 10.94, 4.84], "O92": [10.21, 9.42, -0.15], "O93": [1.0, 6.91, 0.3], "O94": [5.38, 7.29, 10.3], "O95": [8.98, 0.03, 8.69], "O96": [7.32, 2.83, 6.29], "O97": [11.37, 7.46, 5.24], "O98": [12.01, 2.19, 11.05], "O99": [2.2, 7.41, 8.86], "O100": [10.13, 9.39, 6.61], "O101": [0.15, 2.76, 2.81], "O102": [7.8, 8.15, 9.74], "O103": [3.03, 0.9, 10.38], "O104": [7.86, 6.76, 3.06], "O105": [1.33, 9.34, 7.2], "O106": [0.72, -0.22, 9.83], "O107": [6.39, 5.84, 5.77], "Cl108": [1.46, 3.71, 9.03]}}, "gap_in_hse06_ev": 5.61, "gap_in_r2scan_ev": 4.49, "levels": [{"charges": "+1/0", "above_valence_edge_in_hse06_ev": 4.99, "below_conduction_edge_in_hse06_ev": 0.62, "above_valence_edge_in_r2scan_ev": 4.14, "notes_on_hse06": ["Here a carrier lies mainly on the film's atoms beyond the defect's first neighbours at charge 0, in a trap that the film has anyway or that the defect made."]}, {"charges": "0/−1", "above_valence_edge_in_hse06_ev": 4.9, "below_conduction_edge_in_hse06_ev": 0.71, "above_valence_edge_in_r2scan_ev": 4.13, "notes_on_hse06": ["Here a carrier lies mainly on the film's atoms beyond the defect's first neighbours at charge 0 and −1, in a trap that the film has anyway or that the defect made."]}, {"charges": "+1/−1", "above_valence_edge_in_hse06_ev": 4.95, "below_conduction_edge_in_hse06_ev": 0.66, "above_valence_edge_in_r2scan_ev": 4.14, "notes_on_hse06": ["Here a carrier lies mainly on the film's atoms beyond the defect's first neighbours at charge −1, in a trap that the film has anyway or that the defect made."]}], "states_in_hse06": [{"charge": "+1", "unpaired_electrons": 0, "lowest_of_the_charges_tried_at_fermi_levels": "below 4.95 eV", "formation_energy_in_hse06_ev": -1.19, "formation_energy_in_r2scan_ev": -0.45, "correction_included_in_hse06_ev": 0.19, "bonds_of_the_added_Cl": "Hf at 2.48, Hf at 2.52 Å", "unpaired_electrons_tried_in_either_method": [0], "starts": {"HSE06": 1, "r²SCAN": 7}, "largest_force_ev_per_angstrom": 0.015, "relaxed_positions_of_atoms_that_moved_over_0.15_angstrom": {"Hf6": [0.74, 1.61, 9.23], "Hf7": [3.4, 7.77, 10.57], "Hf12": [1.1, 5.99, 9.35], "O43": [4.06, 9.15, 9.22], "O77": [2.94, 5.77, 10.4], "O84": [4.85, 3.65, 10.57], "O93": [0.86, 7.03, 0.38], "O99": [2.15, 7.66, 8.95], "O103": [2.88, 0.85, 10.24], "Cl108": [2.01, 3.74, 8.83]}}, {"charge": "0", "unpaired_electrons": 1, "carriers": "some trapped elsewhere in the film", "formation_energy_in_hse06_ev": 3.8, "formation_energy_in_r2scan_ev": 3.69, "bonds_of_the_added_Cl": "Hf at 2.49, Hf at 2.52 Å", "atoms_with_most_spin": [{"atom": "Hf32", "spin": 0.29, "from_the_added_atom_angstrom": 6.7, "bonds": "O at 2.05, O at 2.08, O at 2.18, O at 2.18, O at 2.19, O at 2.26, O at 2.35 Å"}, {"atom": "Hf2", "spin": 0.28, "from_the_added_atom_angstrom": 5.2, "bonds": "O at 2.09, O at 2.10, O at 2.11, O at 2.18, O at 2.20, O at 2.26, O at 2.35 Å"}], "other_minima": [{"uncorrected_energy_over_this_in_hse06_ev": 0.2, "unpaired_electrons": 1}], "unpaired_electrons_tried_in_either_method": [1], "starts": {"HSE06": 3, "r²SCAN": 13}, "largest_force_ev_per_angstrom": 0.041, "relaxed_positions_of_atoms_that_moved_over_0.15_angstrom": {"Hf2": [9.94, 7.28, -0.12], "Hf6": [0.74, 1.58, 9.24], "Hf7": [3.45, 7.74, 10.56], "Hf12": [1.09, 6.0, 9.37], "Hf17": [-0.43, 9.67, 8.69], "O43": [4.1, 9.13, 9.21], "O47": [6.85, 5.07, 8.55], "O67": [8.31, 5.85, 0.3], "O77": [2.95, 5.76, 10.4], "O84": [4.88, 3.69, 10.55], "O93": [0.85, 7.03, 0.39], "O99": [2.17, 7.66, 8.95], "O103": [2.86, 0.83, 10.22], "Cl108": [1.99, 3.73, 8.85]}}, {"charge": "−1", "unpaired_electrons": 0, "carriers": "some trapped elsewhere in the film", "lowest_of_the_charges_tried_at_fermi_levels": "above 4.95 eV", "formation_energy_in_hse06_ev": 8.7, "formation_energy_in_r2scan_ev": 7.82, "correction_included_in_hse06_ev": -0.03, "bonds_of_the_added_Cl": "Hf at 2.50, Hf at 2.52, Hf at 2.77 Å", "trapped_pairs": [{"what": "a pair of electrons", "mainly_on": [{"atom": "Hf29", "share": 0.25, "from_the_added_atom_angstrom": 2.8, "bonds": "O at 1.96, O at 2.03, O at 2.05, O at 2.10, Cl at 2.77 Å"}, {"atom": "Hf23", "share": 0.2, "from_the_added_atom_angstrom": 4.1, "bonds": "O at 2.05, O at 2.07, O at 2.08, O at 2.14, O at 2.17, O at 2.22 Å"}, {"atom": "Hf5", "share": 0.13, "from_the_added_atom_angstrom": 4.5, "bonds": "O at 2.07, O at 2.08, O at 2.10, O at 2.12, O at 2.17, O at 2.21 Å"}]}], "other_minima": [{"uncorrected_energy_over_this_in_hse06_ev": 0.21, "unpaired_electrons": 2}, {"uncorrected_energy_over_this_in_hse06_ev": 0.36, "unpaired_electrons": 0}], "unpaired_electrons_tried_in_either_method": [0, 2], "starts": {"HSE06": 3, "r²SCAN": 17}, "largest_force_ev_per_angstrom": 0.022, "relaxed_positions_of_atoms_that_moved_over_0.15_angstrom": {"Hf4": [3.19, 8.71, 7.41], "Hf5": [4.21, 5.88, 6.0], "Hf6": [0.63, 1.6, 9.25], "Hf7": [3.38, 7.82, 10.59], "Hf9": [4.48, 1.54, 3.59], "Hf12": [1.19, 5.96, 9.31], "Hf13": [7.68, 1.85, 4.48], "Hf29": [3.24, 2.9, 6.88], "Hf30": [4.5, 0.15, 9.38], "Hf31": [0.3, 1.41, 5.98], "O38": [3.08, 9.38, 5.08], "O41": [8.04, 0.4, 6.14], "O43": [3.92, 9.31, 9.32], "O45": [4.64, 7.16, 7.58], "O46": [5.72, 1.13, 5.2], "O50": [0.8, 3.33, 5.23], "O53": [2.92, 5.07, 4.45], "O54": [10.72, 1.05, 7.48], "O55": [6.71, 8.57, 6.74], "O57": [6.65, 10.84, 8.48], "O58": [4.21, 3.36, 2.67], "O60": [6.39, 1.52, 2.81], "O61": [10.76, 7.81, 8.68], "O62": [4.68, 7.31, 4.52], "O66": [7.6, 3.98, 4.21], "O77": [3.06, 5.81, 10.3], "O80": [1.71, 1.67, 7.41], "O81": [4.79, 4.22, 7.12], "O84": [4.92, 3.63, 10.54], "O85": [4.5, 1.9, 8.23], "O88": [3.24, 2.35, 5.0], "O90": [2.48, 7.06, 6.19], "O99": [2.15, 7.68, 8.94], "O100": [10.09, 9.25, 6.66], "O102": [7.72, 8.22, 9.62], "O107": [6.41, 5.97, 5.87], "Cl108": [2.1, 3.61, 9.32]}}]}